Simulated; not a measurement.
{"formula": "KAgHfS3", "space_group": "P2_1/m", "property": "relaxed structure and formation energy", "method": {"name": "r²SCAN", "program": "dft", "known_error": "On compounds other than oxides and halides in our tests, it missed measured formation enthalpies by 0.06 eV per atom and volumes by 1.6% on average. Its competing phases and elements may have used any of our builds. Put on one zero, their energies agreed within 0.13 meV per atom in nine of ten, but about one magnetic run in fifty ended in another state."}, "notes": ["A learned potential took the relaxation's first steps, and DFT finished it. No distortion of lower symmetry was looked for, except any that an order of spins or orbitals brings, so the crystal may be unstable against one.", "The values with spin–orbit coupling rest on a further run, with no atom moved. All the others leave it out.", "The hull is built from a list of measured and predicted phases of these elements, in the same method. Most of those were relaxed by a learned potential and then loosely by DFT, which in a few left the potential's cell as it was.", "In our tests the cohesive energies of 22 transition metals missed by 0.4 eV per atom on average, and a compound carries its elements' errors in proportion.", "A label such as S1 counts that element's sites, in the structure's order.", "The formation energy is relative to bcc K, fcc Ag, hcp Hf and orthorhombic S₈.", "Our list of phases has no other structure of this formula, so none was compared.", "r²SCAN puts Cu's and Ag's filled d levels too high, so such a compound's gap is typically 0.6 to 1.1 eV too narrow, and can close."], "structure": {"cell": {"a": 8.317, "b": 3.823, "c": 9.355, "beta": 108.72}, "sites": [["K", "2e", 0.2656, 0.25, 0.2324], ["Ag", "2e", 0.4294, 0.25, 0.8927], ["Hf", "2e", 0.8179, 0.25, 0.3441], ["S", "2e", 0.3735, 0.25, 0.6168], ["S", "2e", 0.7602, 0.25, 0.0647], ["S", "2e", 0.9634, 0.25, 0.6379]], "relaxed_in": "r²SCAN", "before_relaxation": {"source": "a calculated one, made by putting other elements into a structure from the Materials Project or the Crystallography Open Database and relaxing it with the learned potential PET-OMat", "space_group": "P2_1/m", "cell": {"a": 8.156, "b": 3.829, "c": 9.727, "beta": 110.08}, "sites": [["K", "2e", 0.2492, 0.25, 0.218], ["Ag", "2e", 0.4277, 0.25, 0.8925], ["Hf", "2e", 0.8162, 0.25, 0.3443], ["S", "2e", 0.3832, 0.25, 0.6278], ["S", "2e", 0.7688, 0.25, 0.0736], ["S", "2e", 0.9564, 0.25, 0.6298]]}}, "values": {"formation_energy_eV_per_atom": -1.372, "energy_above_hull_meV_per_atom": 8, "cohesive_energy_eV_per_atom": 4.53, "band_gap_eV": 1.24, "gap_is_direct": false, "least_direct_gap_eV": 1.29, "density_g_per_cm3": 4.97, "volume_Å3_per_atom": 23.48, "magnetic_order": "none", "formation_energy_with_spin_orbit_eV_per_atom": -1.369, "band_gap_with_spin_orbit_eV": 1.24, "least_direct_gap_with_spin_orbit_eV": 1.29, "dimensions_of_bonding": 3, "is_polar": false, "nearest_neighbours_Å": {"Ag–S": 2.47, "Hf–S": 2.5, "K–S": 3.2}, "neighbours": {"K": "7 S at 3.20 to 3.45 Å [1 more S at 3.99 Å]", "Ag": "4 S (1 at 2.47, 2 at 2.59 and 1 at 2.71 Å), 2 Ag at 2.75 Å and 2 Hf at 3.14 Å [AgS₄ tetrahedron, angles 95 to 118°]", "Hf": "6 S at 2.50 to 2.62 Å and 2 Ag at 3.14 Å [HfS₆ octahedron, angles 82 to 103°]", "S1": "1 Ag at 2.47 Å, 2 Hf at 2.59 Å and 3 K (1 at 3.42 and 2 at 3.45 Å)", "S2": "1 Hf at 2.50 Å, 3 Ag (2 at 2.59 and 1 at 2.71 Å) and 2 K at 3.32 Å", "S3": "3 Hf (2 at 2.61 and 1 at 2.62 Å) and 2 K at 3.20 Å"}, "shortest_distances_of_other_pairs_Å": {"K–Ag": 3.66, "K–K": 3.82, "Hf–Hf": 3.82}, "lowest_mixture_of_other_formulas": [{"formula": "K2Hf3S7", "space_group": "P-1", "share_of_atoms": 0.6, "formation_energy_eV_per_atom": -1.81, "structure_is_from": "our own calculations"}, {"formula": "KAg5S3", "space_group": "P-62c", "share_of_atoms": 0.3, "formation_energy_eV_per_atom": -0.406, "structure_is_from": "the Materials Project"}, {"formula": "K2HfS3", "space_group": "P6_3/mcm", "share_of_atoms": 0.1, "formation_energy_eV_per_atom": -1.723, "structure_is_by_analogy": true}], "energy_above_that_mixture_meV_per_atom": 8}, "notes_on_the_results": {"notes": ["Through its 4 S, Ag shares edges with 2 Ag and 2 Hf, and corners with 2 Ag (Ag–S–Ag 95°) and 1 Hf. Through its 6 S, Hf shares edges with 2 Ag and 4 Hf, and a corner with 1 Ag. That count leaves out K.", "The relaxed crystal is itself among the listed phases, one from OQMD.", "No moments survive from a start with parallel spins.", "The band gap is indirect, from Γ to the zone-boundary point k = (0, 0, 0.5). The least direct gap lies at Γ. Here k is in the reciprocal axes of the conventional cell."]}, "run_times": {"relaxation_and_ground_state": ["The learned potential PET-MAD, first guess at the structure, which DFT may not use (12 atoms): 15 s on 4 vCPUs (AMD EPYC).", "r²SCAN single point, 3 runs (12 atoms): from 10 s (30 k-points) to 26 s (144 k-points) on 4 vCPUs (AMD EPYC), summing to 55 s.", "r²SCAN relaxation (12 atoms, 36 k-points, 9 steps): 28 s on 4 vCPUs (AMD EPYC).", "r²SCAN single point with band energies (12 atoms, 36 k-points, bands at 89 k-points): 11 s on 16 vCPUs (AMD EPYC).", "r²SCAN single point with band energies (12 atoms, 36 k-points, bands at 13 k-points): 11 s on 4 vCPUs (AMD EPYC).", "r²SCAN+SOC single point with band energies (12 atoms, 30 k-points, bands at 12 k-points): 10 s on 16 vCPUs (AMD EPYC).", "Together these used 13 vCPU-minutes."]}}